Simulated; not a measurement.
{"formula": "RhIBr2", "space_group": "C2/m", "property": "Bader charges", "method": {"name": "r²SCAN+rVV10, with Bader's analysis of the density", "program": "our DFT code", "known_error": "In our tests on over 100 crystals, our DFT code's and VASP's mean charges of an element differed by 0.01 e in the median, and by about 0.3 e at most, in perchlorates, where our DFT code's match a calculation with all the electrons."}, "notes": ["A Bader charge is not an oxidation state: in a salt it's usually smaller, and in an alloy it also counts how the atoms share the space.", "Our own script averages the atoms' charges, and gives any maximum of the density on a bond between two like atoms of a non-metal or metalloid to those atoms.", "The values leave out spin–orbit coupling.", "The remaining notes are on the crystal's structure and ground state.", "In our tests on compounds of Rh, Ir, Pd, Pt or Au with oxygen or a halogen, the gap in r²SCAN+rVV10 was typically 30 to 50% narrower than HSE06's, which may itself be too wide."], "values": {"mean_charges_e": {"Rh": 0.56, "I": -0.01, "Br": -0.28}, "mean_basin_volumes_Å3": {"Rh": 15.1, "I": 37.0, "Br": 30.0}}, "structure": {"cell": {"a": 6.373, "b": 11.413, "c": 6.432, "beta": 106.52}, "sites": [["Rh", "4g", 0, 0.1693, 0], ["I", "4i", 0.2251, 0, 0.2416], ["Br", "8j", 0.2553, 0.1779, 0.7705]], "relaxed_in": "r²SCAN+rVV10", "starting_structure": "a calculated one from the Open Quantum Materials Database"}, "ground_state": {"method": "r²SCAN+rVV10", "program": "our DFT code", "energy_above_hull_meV_per_atom": 0, "magnetic_order": "none"}, "run_times": {"this_property": ["Our DFT code, r²SCAN+rVV10 single point with Bader charges (8 atoms, 192 k-points): 45 s on 4 vCPUs (Intel Xeon)."]}}